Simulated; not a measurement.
{"formula": "K2NaScF6", "space_group": "I4/m", "property": "orbital make-up of the electronic states", "method": {"name": "r²SCAN, with Löwdin's projections of the states", "program": "our DFT code", "known_error": "In our tests on 61 crystals, our DFT code and VASP agreed within 0.05 eV on a centre and 1 point on a share nine times in ten, but another choice of orbitals often changes a share by 10 to 60% of itself, and typically moves a centre by 0.1 eV, or by 0.3 for an early metal's d and 0.7 for a metal's p."}, "notes": ["Our DFT code projects the states on free atoms' orbitals, made orthogonal by Löwdin's method, and our own script averages over energy, so counts and shares are approximate.", "A shell's centre is the mean energy of the middle 80% of its filled states, over all its element's atoms, and its marks are the means around their 10% and 90% points. Its count includes its share of the bonds, so a formally empty shell has one too.", "What a shell has below the lowest energy that is counted, as in the 2s bands of N, O and F, is left out, so its count can be short.", "Energies are from the valence-band top, and states are counted down to −12 eV, or −17 for K 3p. A shell may have gaps between its marks, so its centre is a mean and needn't be a level. Weight in a distant band can pull a mark far out, and the centre too.", "The shares of the highest filled and the lowest empty state are means over any states that are degenerate with them. Those within 0.3 eV can differ, since a flatter band nearby can outweigh that state.", "The rest of the states lies in shells that aren't named, such as most elements' outer s, or in no orbital, as between the atoms. Most metals' empty p shells aren't projected on, so their neighbours' counts and shares take in part of that weight.", "The d shell of Sc is wide enough to take in part of the neighbours' states, so its weight in the filled states can be too high.", "The remaining notes are on the crystal's structure and ground state.", "The gap of a halide in r²SCAN is typically 25 to 35% too narrow, by our tests."], "values": {"filled_shells": {"K 3p": {"electrons_per_atom": 6.0, "centre_eV": -9.38, "lower_mark_eV": -9.4, "upper_mark_eV": -9.3}, "Sc 3d": {"electrons_per_atom": 1.1, "centre_eV": -1.57, "lower_mark_eV": -1.9, "upper_mark_eV": -1.2}, "F 2p": {"electrons_per_atom": 5.7, "centre_eV": -0.88, "lower_mark_eV": -1.7, "upper_mark_eV": -0.2}}, "shares_within_0.3_eV_of_the_valence_band_top_percent": {"F 2p": 99, "the rest": 1}, "shares_within_0.3_eV_of_the_conduction_band_bottom_percent": {"Sc 3d": 88, "F 2p": 9, "the rest": 3}, "shares_of_the_highest_filled_state_percent": {"F 2p": 100}, "shares_of_the_lowest_empty_state_percent": {"Sc 3d": 86, "F 2p": 9, "the rest": 5}}, "structure": {"cell": {"a": 5.918, "c": 8.524}, "sites": [["K", "4d", 0, 0.5, 0.25], ["Na", "2a", 0, 0, 0], ["Sc", "2b", 0, 0, 0.5], ["F", "4e", 0, 0, 0.2636], ["F", "8h", 0.2197, 0.3081, 0]], "relaxed_in": "r²SCAN", "starting_structure": "a calculated one from the Open Quantum Materials Database"}, "ground_state": {"method": "r²SCAN", "program": "our DFT code", "energy_above_hull_meV_per_atom": 0, "magnetic_order": "none"}, "notes_on_the_results": {"notes": ["The highest energy at which K 3p holds most of the states is −9.27 eV, and the next band begins 7.10 eV above that."]}, "run_times": {"this_property": ["Our DFT code, r²SCAN single point with density of states (10 atoms, 6×6×6 k-mesh, 13×13×13 k-mesh for the density of states): 11 s on 16 vCPUs (Intel Xeon)."]}}